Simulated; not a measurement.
{"formula": "Pd2InSe3", "space_group": "P-3m1", "property": "electric field gradients and quadrupole couplings", "method": {"name": "r²SCAN", "program": "dft", "known_error": "In our tests on 74 crystals, 83 quadrupole couplings of various elements lay typically 10% from the measured ones, and within 25% four times in five, though small ones can be far off."}, "notes": ["The gradients are for atoms at rest. Vzz is the tensor's principal value of largest size. A coupling is the size of eQVzz/h, for the isotope's tabulated quadrupole moment Q (Stone, IAEA, INDC(NDS)-0833, 2021). A site's number counts its element's sites in the structure's order.", "Spin–orbit coupling is left out, which can move the gradients at and beside In. In our tests it moved some heavy elements' by next to nothing, and Bi's in Bi₂Se₃ by over half."], "caution": "Some of these results are doubtful; see the notes after them.", "structure": {"cell": {"a": 7.504, "c": 5.211}, "sites": [["Pd", "1a", 0, 0, 0], ["Pd", "3e", 0.5, 0, 0], ["In", "2d", "1/3", "2/3", 0.3579], ["Se", "6i", 0.1723, 0.8277, 0.7534]], "relaxed_in": "r²SCAN", "starting_structure": "a calculated one, made by putting other elements into a structure from the Materials Project or the Crystallography Open Database and relaxing it with the learned potential PET-OMat"}, "values": {"sites": {"Pd1": {"Vzz_1e21_V_per_m2": null}, "Pd2": {"Vzz_1e21_V_per_m2": null}, "In": {"Vzz_1e21_V_per_m2": -6.98, "asymmetry": 0.0, "Vzz_axis": "along c", "isotope": "115In", "quadrupole_coupling_size_MHz": 130, "highest_NQR_line_MHz": 21.7}, "Se": {"Vzz_1e21_V_per_m2": -4.93, "asymmetry": 0.4}}}, "ground_state": {"method": "r²SCAN", "program": "dft", "energy_above_hull_meV_per_atom": 54, "magnetic_order": "none"}, "notes_on_the_results": {"notes": ["In 10²¹ V/m², Vzz comes out as +0.81 (asymmetry 0.00) at Pd1 and +3.49 (asymmetry 0.39) at Pd2. That isn't given as a value, since it's what is left of large parts that cancel, on which our codes have disagreed.", "By Löwdin's projections, In's p orbital along the axis of Vzz holds 0.55 electrons, and the two across it 0.45 each on average. These counts move charge from anions to cations, so they compare only between sites with like neighbours, and to about 0.03 electron. In our tests an imbalance of under 0.2 electron followed the gradient poorly.", "At Se, a coarser mesh of k-points may change the gradient by up to a quarter, or by 0.04 × 10²¹ V/m² where it is small."]}, "run_times": {"this_property": ["r²SCAN single point with electric field gradients, 2 runs (12 atoms): 13 s (480 k-points) and 19 s (900 k-points) on 16 vCPUs (Intel Xeon).", "r²SCAN single point (12 atoms, 480 k-points): 19 s on 16 vCPUs (Intel Xeon).", "Together these used 14 vCPU-minutes."]}}